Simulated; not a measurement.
{"formula": "SrGe2", "space_group": "P6_3mc", "property": "optical response and colour of a metal", "method": {"name": "r²SCAN", "program": "dft", "known_error": "In our tests on 21 metals, its reflectance near 633 nm missed the measured one by 4 percentage points in the median, but by 19 to 28 in copper, TiN and AuAl₂, and in an earlier test by 38 in VN."}, "notes": ["The spectrum is that of independent particles, without local fields or spin–orbit coupling. The free electrons' damping isn't calculated, but taken as 0.1 eV. The transitions between bands are smeared by 0.1 eV, and their lifetimes, which would smooth peaks and dips, are left out.", "A reflectance is a flat surface's at normal incidence, and the colour is that of its mirror reflection in daylight. They and ε are means over polarisations. The film is free-standing and has that mean ε, and the sunlight is AM1.5G. The sphere is far smaller than the wavelength, and a value for a range is a mean over photon energy."], "caution": "Some of these results are doubtful; see the notes after them.", "values": {"unscreened_plasma_energy_of_free_electrons_eV": null, "polarisation_of_plasmon_and_onset": "none, as they are those of the mean ε", "lowest_plasmon_eV": null, "interband_onset_eV": null, "reflectance_percent": {"450 nm": 49, "550 nm": 44, "633 nm": 45, "650 nm": 45}, "permittivity_at_633_nm": {"ε1": 18, "ε2": 14}, "interband_ε2": {"0.5 eV": 3.3, "0.75 eV": 3.0, "1 eV": 2.6, "1.25 eV": 3.9, "1.5 eV": 7.2, "2 eV": 14, "3 eV": 27, "5 eV": 9.5}, "colour_CIELAB": {"L*": 73, "a*": 1, "b*": -5, "C*": 5}, "sunlight_absorbed_by_an_opaque_piece_percent": 57, "daylight_through_a_10_nm_film_percent": 25, "width_of_hyperbolic_range_eV": 0.0, "absorption_of_a_small_sphere_in_water_um2_per_um3": {"400 to 700 nm": 6.9, "700 to 1350 nm": 1.6}, "mean_interband_ε2_from_800_to_2500_nm": 3.8}, "structure": {"cell": {"a": 4.102, "c": 10.713}, "sites": [["Sr", "2b", "1/3", "2/3", 0], ["Ge", "2a", 0, 0, 0.2139], ["Ge", "2b", "1/3", "2/3", 0.3099]], "relaxed_in": "r²SCAN", "starting_structure": "a calculated one from the Alexandria database"}, "ground_state": {"method": "r²SCAN", "program": "dft", "energy_above_hull_meV_per_atom": 11, "magnetic_order": "none"}, "notes_on_the_results": {"notes": ["In this method it is a semimetal, whose few free carriers depend on how the Fermi level is smeared. Their plasma energy comes out about 1.3 eV (1.4 across c and 1.1 along c), which is too rough to count as a value, and the plasmon gets none either.", "Up to 8 eV, the mean ε₂ of the transitions between bands has local peaks of 28 at 3.1 eV and 3.4 at 7.1 eV. It is already over 1 at 0.3 eV, the lowest energy that is looked at, so no onset is given.", "At 633 nm, depending on the polarisation, it reflects 47% across c and 40% along c, a contrast of 7 points.", "The absorption of a small sphere of it in water has no strong, clear peak between 0.5 and 5 eV, but rises to 59 μm² per μm³ by 5 eV. The sphere's plasmon needs ε₁ near −3.5 and a small ε₂.", "From 3.46 eV to 4.87 eV, ε₁ is negative for one polarisation and positive for another, and that is the widest of several such stretches. But to count as hyperbolic it has to be larger in size than ε₂ in both, and no such range is 0.05 eV wide. Within that stretch it comes nearest at 4.44 eV, where ε is −6.7 + 9.9i across c and 4.7 + 10i along c.", "The remaining notes are on the crystal's structure and ground state.", "The crystal lies 11 meV per atom above another structure of this formula, a measured one (COD 7221212) in space group P-3m1."]}, "run_times": {"this_property": ["r²SCAN single point with independent-particle optics (6 atoms, 484 k-points, 92 bands, k·p interpolation between the k-points): 95 s on 4 vCPUs (Intel Xeon)."]}}